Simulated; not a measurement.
{"formula": "Li3BO3", "space_group": "P2_1/c", "property": "point defect", "of": {"defect": "Ge on B's site"}, "method": {"name": "HSE06 supercell at one k-point, with the atoms held where r²SCAN left them after a search in PBEsol, and corrected for its size", "program": "VASP 6.6.1, with our DFT code for the band gap and the permittivities, and pydefect 0.10.1 for the correction"}, "notes": ["Charges from +1 to −1 were calculated, in a supercell of 112 atoms whose images lie 9.5 Å apart. There, at one mean-value k-point, away from Γ, VASP relaxed nine defect structures with PBEsol, and then, with r²SCAN, the best at each charge that the defect held. A relaxation stops, often at its first step in the second functional, once it is predicted to gain under 4 meV more in the first or 8 meV in the second, and that gain is counted. One that runs out of steps may have up to 50 meV left. The size correction (after Kumagai and Oba) uses a static permittivity of 5.3 to 8.5 by axis.", "Only the nearest neighbours are listed, so longer bonds may be left out.", "The remaining notes are on the crystal's structure and ground state.", "The gap in r²SCAN is typically 20 to 30% too narrow, by our tests."], "caution": "Some of these results are doubtful; see the notes after them.", "values": {"host_band_gap_eV": 7.27, "stable_charges": [1, -1], "further_charges_may_be_stable": true, "transition_levels": [{"charges": "+1/-1", "above_valence_band_eV": 4.05, "below_conduction_band_eV": 3.22}]}, "structure": {"cell": {"a": 3.24, "b": 9.143, "c": 8.272, "beta": 101}, "sites": [["Li", "4e", 0.0087, 0.2324, 0.4826], ["Li", "4e", 0.2239, 0.0231, 0.8879], ["Li", "4e", 0.4076, 0.5729, 0.8671], ["B", "4e", 0.302, 0.1861, 0.2458], ["O", "4e", 0.1363, 0.1736, 0.7215], ["O", "4e", 0.2725, 0.0935, 0.1118], ["O", "4e", 0.4728, 0.1375, 0.4015]], "relaxed_in": "r²SCAN", "starting_structure": "a measured one from the Crystallography Open Database"}, "ground_state": {"method": "r²SCAN", "program": "our DFT code", "energy_above_hull_meV_per_atom": 0, "magnetic_order": "none"}, "notes_on_the_results": {"notes": ["VASP then ran HSE06 on three of the defect's structures and on the perfect cell, with the atoms held. Those are the states that were stable in r²SCAN or might become so, and the hybrid hasn't tested any other charge. The valence-band top is the perfect cell's highest level, moved by r²SCAN's step from its k-point to the true top, and the gap of 7.3 eV is HSE06's by our DFT code.", "As the Fermi level rises through the gap, the defect's charge goes from +1 to −1. (+1/−1) lies 4.05 eV above the valence-band top and 3.22 eV below the conduction-band bottom. It takes more than one electron at once, but there the charge 0 lies 0.09 eV higher, so near that a negative U isn't shown.", "Counting from the valence-band top, the study from r²SCAN's energies, in the same gap, has (+1/−1) at 4.02 eV.", "At a charge of +1, it has 4 O at 1.73 to 1.89 Å, where B had 3 O at 1.38 Å, and lies 0.5 Å off the site. At a charge of −1, it has 3 O at 1.81 to 1.87 Å, where B had 3 O at 1.38 Å, and lies 0.7 Å off the site.", "HSE06 often makes so wide a gap too narrow, by a few tenths of an eV or, in the widest, by over 2 eV, so levels may lie further from one edge or both than is given, and one just inside the true gap may be missed."], "on_the_method": {"known_error": "Twenty donors' levels were 0.13 eV from measured ones on average, but the eight deeper than 0.1 eV were 0.3 off and the worst 1.2."}}, "run_times": {"this_property": ["Our DFT code, r²SCAN single point (28 atoms, 48 k-points): 10 s on 4 vCPUs (AMD EPYC).", "Our DFT code, HSE06 single point (28 atoms, 20 k-points): 38 s on 16 vCPUs (AMD EPYC).", "Our DFT code, r²SCAN single point with band energies (28 atoms, 108 k-points, bands at 4 k-points): 7 s on 16 vCPUs (AMD EPYC).", "Our DFT code, r²SCAN DFPT Γ-point phonons, permittivity and Born charges with their ground state (28 atoms, 48 k-points, further k-points of its own for the field's response): 37 s on 16 vCPUs (AMD EPYC).", "pydefect, finite-size charge corrections, 10 runs: 2 to 3 s each on 4 vCPUs (AMD EPYC), summing to 25 s.", "Its runs, timed or not, include those on the perfect crystal, and the semilocal search for the defect's structures."]}}